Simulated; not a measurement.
{"formula": "LaRh5P2", "space_group": "Immm", "property": "Bader charges", "method": {"name": "r²SCAN, with Bader's analysis of the density", "program": "our DFT code", "known_error": "In our tests on over 100 crystals, our DFT code's and VASP's mean charges of an element differed by 0.01 e in the median, and by about 0.3 e at most, in perchlorates, where our DFT code's match a calculation with all the electrons."}, "notes": ["A Bader charge is not an oxidation state: in a salt it's usually smaller, and in an alloy it also counts how the atoms share the space.", "Our own script averages the atoms' charges, and gives any maximum of the density on a bond between two like atoms of a non-metal or metalloid to those atoms.", "Electrons between the atoms, as in an electride, count as an atom's unless the density has a maximum there."], "structure": {"cell": {"a": 3.934, "b": 6.731, "c": 9.495}, "sites": [["La", "2a", 0, 0, 0], ["Rh", "2d", 0.5, 0, 0.5], ["Rh", "8l", 0, 0.1999, 0.3482], ["P", "4j", 0.5, 0, 0.2618]], "relaxed_in": "r²SCAN", "starting_structure": "a calculated one from the Alexandria database"}, "values": {"mean_charges_e": {"La": 1.62, "Rh": -0.27, "P": -0.14}, "mean_basin_volumes_Å3": {"La": 19.5, "Rh": 16.1, "P": 12.9}}, "ground_state": {"method": "r²SCAN", "program": "our DFT code", "energy_above_hull_meV_per_atom": 1, "magnetic_order": "none"}, "run_times": {"this_property": ["Our DFT code, r²SCAN single point with Bader charges (8 atoms, 720 k-points): 35 s on 4 vCPUs (AMD EPYC)."]}}